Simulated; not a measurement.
{"formula": "C18H14Cl2N2Pd", "space_group": "C2/c", "property": "spin–orbit splittings at the band edges", "method": {"name": "r²SCAN with spin–orbit coupling", "program": "dft", "known_error": "In our tests on 11 semiconductors with no atom heavier than tellurium, r²SCAN's split-off energies were typically 5% under the measured ones (in Carrier and Wei, arXiv:cond-mat/0403409), while its gaps are usually too narrow, and its spin splittings have had only one test against measurement (Sakano et al., arXiv:1205.3005)."}, "notes": ["The bands, and so the gap, were made self-consistent with spin–orbit coupling, with no atom moved.", "The crystal has an inversion, which with time reversal keeps every level twofold, so no band's spins are split.", "Coordinates of k are in the reciprocal axes of the conventional cell.", "The remaining notes are on the crystal's structure and ground state.", "In a crystal of molecules, the gap in r²SCAN+rVV10 was typically 35 to 45% narrower than by G₀W₀ in our tests."], "structure": {"cell": {"a": 16.123, "b": 6.798, "c": 15.808, "beta": 117.44}, "sites": [["N", "8f", 0.1091, 0.1848, 0.0337], ["H", "8f", 0.021, 0.3896, 0.9405], ["H", "8f", 0.0509, 0.5077, 0.713], ["H", "8f", 0.0818, 0.1712, 0.7855], ["H", "8f", 0.1426, 0.3571, 0.4779], ["H", "8f", 0.1591, 0.1541, 0.6238], ["H", "8f", 0.1791, 0.2563, 0.2581], ["H", "8f", 0.1915, 0.0643, 0.4], ["Pd", "4a", 0, 0, 0], ["C", "8f", 0.0925, 0.3605, 0.9931], ["C", "8f", 0.1206, 0.4629, 0.7646], ["C", "8f", 0.1371, 0.2791, 0.805], ["C", "8f", 0.1621, 0.5032, 0.015], ["C", "8f", 0.1942, 0.4008, 0.2908], ["C", "8f", 0.1978, 0.1359, 0.1001], ["C", "8f", 0.2163, 0.051, 0.6433], ["C", "8f", 0.228, 0.2256, 0.874], ["C", "8f", 0.2482, 0.04, 0.9186], ["Cl", "8f", 0.0102, 0.1096, 0.3668]], "relaxed_in": "r²SCAN+rVV10", "starting_structure": "a measured one from the Crystallography Open Database"}, "values": {"r²SCAN_gap_without_the_coupling_eV": 2.52, "r²SCAN_gap_with_the_coupling_eV": 2.48, "valence_top_at": "near k = (1, 0.2, 0)", "conduction_bottom_at": "Γ", "valence_spin_splitting_meV": 0, "valence_spin_splitting_coefficient_α_eV_Å": 0, "conduction_spin_splitting_meV": 0, "conduction_spin_splitting_coefficient_α_eV_Å": 0}, "ground_state": {"method": "r²SCAN+rVV10", "program": "dft", "energy_above_hull_meV_per_atom": 204, "magnetic_order": "none"}, "notes_on_the_results": {"notes": ["Without the coupling, the valence edge at the zone-boundary point k = (1, 0, 0) has three levels within 253 meV. With it, the second pair of levels there lies 73 meV lower than the first, and the third 294 meV lower. The closest fit to one threefold level has a split-off energy of 132 meV. That doesn't count as a value, since without the coupling another level lies only 13 meV beyond them, and may be among those pairs.", "Without the coupling, the conduction edge isn't a threefold level that lies clear of the other bands, so it gets no split-off energy."]}, "run_times": {"this_property": ["r²SCAN single point, 2 runs (74 atoms): 11 s (15 k-points) and 13 s (64 k-points) on 16 vCPUs.", "r²SCAN single point with band energies, 3 runs (74 atoms, 15 k-points): from 15 s (bands at 17 k-points) to 49 s (bands at 61 k-points) on 16 vCPUs, summing to 82 s.", "r²SCAN+SOC single point with band energies (74 atoms, 15 k-points, with a search for the band edges over many further k-points): 27 s on 16 vCPUs (AMD EPYC).", "Together these used 35 vCPU-minutes."]}}